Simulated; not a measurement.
{"formula": "Sr2RhSi", "space_group": "R3m", "property": "optical response and colour of a metal", "method": {"name": "r²SCAN+rVV10", "program": "dft", "known_error": "In our tests on 21 metals, its reflectance near 633 nm missed the measured one by 4 percentage points in the median, but by 19 to 28 in copper, TiN and AuAl₂, and in an earlier test by 38 in VN."}, "notes": ["The spectrum is that of independent particles, without local fields or spin–orbit coupling. The free electrons' damping isn't calculated, but taken as 0.1 eV. The transitions between bands are smeared by 0.1 eV, and their lifetimes, which would smooth peaks and dips, are left out.", "A reflectance is a flat surface's at normal incidence, and the colour is that of its mirror reflection in daylight. They and ε are means over polarisations. The film is free-standing and has that mean ε, and the sunlight is AM1.5G. The sphere is far smaller than the wavelength, and a value for a range is a mean over photon energy. The dip is the lowest clear local minimum from 390 to 750 nm, and its place is only rough.", "Local fields would change ε most for light polarised perpendicular to its layers.", "The lowest plasmon is taken as the first energy at which ε₁ rises through zero with an ε₂ under 2, or under 5 if that zero is sharp. The strongest peak of energy loss can lie far higher."], "structure": {"cell": {"a": 4.162, "c": 24.931}, "sites": [["Sr", "3a", 0, 0, 0], ["Sr", "3a", 0, 0, 0.1717], ["Rh", "3a", 0, 0, 0.4191], ["Si", "3a", 0, 0, 0.7525]], "relaxed_in": "r²SCAN+rVV10", "starting_structure": "a calculated one from the Alexandria database"}, "values": {"unscreened_plasma_energy_of_free_electrons_eV": 4.19, "least_unscreened_plasma_energy_over_polarisations_eV": 1.91, "polarisation_of_plasmon_and_onset": "across c", "lowest_plasmon_eV": 5.14, "interband_onset_eV": null, "reflectance_percent": {"450 nm": 54, "550 nm": 47, "633 nm": 65, "650 nm": 64}, "permittivity_at_633_nm": {"ε1": -6.9, "ε2": 7.4}, "dip_in_reflectance": {"wavelength_nm": 510, "reflectance_percent": 41}, "interband_ε2": {"0.5 eV": 40, "0.75 eV": 17, "1 eV": 9.0, "1.25 eV": 13, "1.5 eV": 10, "2 eV": 6.1, "3 eV": 4.6, "5 eV": 3.1}, "plasmonic_quality_−ε1/ε2_at_633_nm": 0.93, "colour_CIELAB": {"L*": 76, "a*": 15, "b*": 0, "C*": 15}, "sunlight_absorbed_by_an_opaque_piece_percent": 42, "daylight_through_a_10_nm_film_percent": 53, "width_of_hyperbolic_range_eV": 0.27, "absorption_of_a_small_sphere_in_water_um2_per_um3": {"400 to 700 nm": 38, "700 to 1350 nm": 6.4}, "mean_interband_ε2_from_800_to_2500_nm": 15}, "ground_state": {"method": "r²SCAN+rVV10", "program": "dft", "energy_above_hull_meV_per_atom": 54, "magnetic_order": "none"}, "notes_on_the_results": {"notes": ["The free electrons' plasma energy is 4.19 eV (5.0 across c and 1.9 along c). The plasmon is given for light polarised across c, where the crystal conducts best. With the transitions between bands, the lowest plasmon lies at 5.14 eV, where that polarisation's ε₁ rises through zero and ε₂, with the free electrons' part, is 1.8. By axis, the lowest plasmons are: 5.14 eV across c and none under 8 eV (a zero at 0.86 eV is too damped) along c.", "Up to 8 eV, the mean ε₂ of the transitions between bands has a local peak of 8.3 at 2.6 eV. For light polarised across c, the ε₂ of the transitions between bands is already over 1 at 0.3 eV, the lowest energy that is looked at, so no onset is given. A clear window, in which it stays under 1 just above the plasmon, is looked for only where the plasmon lies under 5 eV.", "At 633 nm, by axis, ε is −10 + 5.9i across c and 0.14 + 10i along c. Depending on the polarisation, it reflects 76% across c and 43% along c, a contrast of 33 points.", "Between 0.5 and 5 eV, a small sphere of it in water absorbs with its most prominent peak at 3.26 eV, where its cross-section for each volume is 92 μm² per μm³ and ε is −2.6 + 2.9i for the polarisation that absorbs most. The sphere's plasmon needs ε₁ near −3.5 and a small ε₂.", "From 1.28 eV to 1.55 eV the crystal is hyperbolic: ε₁ is negative for one polarisation and positive for another, and in both larger in size than ε₂. The loss matters least at 1.36 eV, where ε is −17 + 13i across c and 9.7 + 5.5i along c. Its lower end is set by the negative ε₁, and just beyond it ε is −18 + 18i across c. Its upper end is set by the positive ε₁, and just beyond it ε is 11 + 11i along c."]}, "run_times": {"this_property": ["r²SCAN+rVV10 single point with independent-particle optics (4 atoms, 578 k-points, 289-point k-mesh for the optics, 71 bands, k·p interpolation between the k-points): 45 s on 4 vCPUs (AMD EPYC)."]}}